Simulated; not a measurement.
{"subject": "Diffusion of one Sb adatom at a B step (with a triangular microfacet) of Ag(111)", "series": ["Adatoms at a B step (with a triangular microfacet) of Ag(111), in which the adatom changes", "Sb adatoms at a B step (with a triangular microfacet) of metals' close-packed faces, in which the substrate's metal changes"], "substrate": "The cell has Ag₉₆ and one adatom, in 11.53 × 13.52 Å at 90°, and is 25.5 Å high. It was cut from the fcc crystal (a = 4.077 Å in r²SCAN+rVV10), with close-packed rows along x, and its lowest 48 atoms are held. The slab is the vicinal (3 3 2) face, whose straight steps have no kinks and lie only five or six rows apart. The clean slab was relaxed in each semilocal method, also from one random shake, which found nothing lower by over 0.02 eV. No other reconstruction was tried, whatever the real face does.", "method": {"r²SCAN+rVV10": "Plane-wave PAW in the DFT code, with a cutoff of 450 eV (the middle of a smooth one), 3 × 3 k-points centred on Γ, Gaussian smearing of 0.15 eV extrapolated to zero, and a dipole correction. Spin is collinear, with a free moment. Each site and saddle is converged to 0.03 eV/Å on DFT's own forces, and each saddle's DFT curvature along its path is negative or nearly zero, unless a doubt says otherwise. Forces had an SCF tolerance of 1e-6 eV an atom, which is looser than the default. Each energy had the default, and the program's search for lower electronic states.", "PBEsol": "Converged in the same way at its own lattice constant (-0.6%), with a cutoff of 420 eV. Its points began at r²SCAN+rVV10's, and it had no search of its own for other sites or paths.", "RPBE": "Converged in the same way at its own lattice constant (+3.3%), with a cutoff of 420 eV. Its points began at r²SCAN+rVV10's, and it had no search of its own for other sites or paths.", "search": "The learned potential PET-MAD-S v1.6.0, corrected to this case's 29 r²SCAN+rVV10 points, proposed the structures. From 18 unlike places it found 3 sites and traced 4 paths between sites, and 1 exchange with one surface atom, of which DFT followed the lowest if it came within about 0.6 eV of the hops. Every energy here is DFT's, but which sites a saddle joins, and the stability of each point in other directions, rest on that corrected potential.", "left_out": "The energies have no zero-point or thermal part, and no spin–orbit coupling. The cell is neutral, and the surface has no defects but those named."}, "known_errors": ["Against 5 measured barriers along steps, r²SCAN+rVV10's median error is 35% (0.27 eV), and against 10 measured Ehrlich–Schwoebel barriers it is 0.15 eV (120% of their mean size), with 0.68 eV the worst. PBEsol's are 39% and 136%, and RPBE's 30% and 98%. Always guessing the median measured value would err by 18% and 0.05 eV (44%), so both miss our marks. It was noticed afterwards that one measured descent probably counts from a trap at the step's brink. Counted so, r²SCAN+rVV10's median error falls to 0.10 eV (85%), which still misses. Real steps have kinks, at which descent can be easier. On flat faces, mostly of metals, r²SCAN+rVV10's barriers have a median error of 26% against 87 measurements, which misses our mark of 20%.", "Against 26 measured adsorption energies of metal atoms, nearly all on metals, r²SCAN+rVV10's median error is 26% (0.53 eV; always guessing the measured median gives 15%), and it binds too strongly in 21. That misses our mark of 10%.", "A harder search from other starts, begun on another potential, was made for 7 random cases of this sort (1 slower one had not ended, and may do worse). It changed none of 27 barriers by over 0.03 eV, and 1 more had a value in only one of the searches. Rearranged structures are only met by chance, and it met one over 0.1 eV below the usual search's lowest in none of those cases.", "In 4 random cases at steps, one more layer with a finer k-mesh and more vacuum changed barriers by a mean of 0.02 eV (4% of their mean size) and at most 0.05 eV, and adsorption energies by a mean of 0.01 eV (1% or less of their mean size) and at most 0.01 eV. It changed one case's Ehrlich–Schwoebel barriers by more, from +0.09 to -0.06 eV by a hop, and from -0.07 to -0.16 by exchange. Wider terraces weren't tried. "], "meanings": "An adsorption energy is from the clean slab and the free atom, and is negative where the atom binds. The terrace's hop runs along the step, between the first and second rows behind the edge's own. A barrier for descending counts from the lowest site at the brink, or from the terrace's if the brink has none. An Ehrlich–Schwoebel barrier is the descent's saddle less that of the terrace's hop. In an exchange the adatom takes the place of an atom of the edge, and pushes it out to the step's foot. Exchange on the terrace and along the foot isn't covered, though on some (100) faces it is the terrace's easier move.", "energies_eV": {"barrier for hopping on the terrace": {"r²SCAN+rVV10": 0.038, "PBEsol": 0.05, "RPBE": 0.034}, "barrier for hopping along the step's foot": {"r²SCAN+rVV10": 0.419, "PBEsol": 0.427, "RPBE": 0.354}, "barrier for descending by a hop": {"r²SCAN+rVV10": 0.677, "PBEsol": 0.681, "RPBE": 0.571}, "barrier for descending by exchange": {"r²SCAN+rVV10": 0.081, "PBEsol": 0.069, "RPBE": 0.042}, "energy at the step's foot, from the terrace": {"PBEsol": -0.657}, "adsorption energy at the step's foot": {"r²SCAN+rVV10": -3.519, "PBEsol": -3.786, "RPBE": -2.683}}, "agreement_between_methods": ["The barrier for hopping along the step's foot spans 0.073 eV among these 3 methods, or 18% of their mean size.", "The adsorption energy at the step's foot spans 1.103 eV among these 3 methods, or 33% of their mean size.", "Of descent by a hop and descent by exchange, descent by exchange is lower in r²SCAN+rVV10, PBEsol and RPBE.", "They agree on the sign of each energy that more than one of them gives."], "rates_per_second": {"about": "At 25, 100, 250 and 400 °C, for crossing one copy of that saddle from the site that its barrier counts from, by transition-state theory with no tunnelling or recrossing. Every method takes r²SCAN+rVV10's prefactors, which treat the adatom alone, on a held slab, as a quantum harmonic oscillator. The prefactors haven't been checked against measurements, and an error of 0.1 eV in a barrier changes a rate 49-fold at 25 °C and 5.6-fold at 400 °C.", "hopping on the terrace": {"prefactor": "1.8e12, 1.8e12, 1.8e12, 1.8e12 (from vibrations of 2.1, 2.2 and 4.2 THz at the site, and 2.6 and 4.2 THz across the saddle)", "note": "The barrier is under 3 kT from 25 °C in r²SCAN+rVV10, PBEsol and RPBE. The motion is then no longer by separate hops, and the rate is only a scale.", "r²SCAN+rVV10": "4.1e11, 5.5e11, 7.7e11, 9.3e11", "PBEsol": "2.6e11, 3.8e11, 5.9e11, 7.6e11", "RPBE": "4.8e11, 6.2e11, 8.4e11, 1.0e12", "fastest_over_slowest": "1.9, 1.6, 1.4, 1.3"}, "hopping along the step's foot": {"prefactor": "1.6e12, 1.6e12, 1.6e12, 1.6e12 (from vibrations of 2.0, 2.9 and 3.3 THz at the site, and 3.2 and 3.8 THz across the saddle)", "r²SCAN+rVV10": "1.3e5, 3.5e6, 1.5e8, 1.2e9", "PBEsol": "9.6e4, 2.7e6, 1.2e8, 1.0e9", "RPBE": "1.6e6, 2.6e7, 6.1e8, 3.5e9", "fastest_over_slowest": "17, 9.7, 5, 3.5"}, "descending by a hop": {"prefactor": "1.8e12, 1.8e12, 1.7e12, 1.7e12 (from vibrations of 2.1, 2.2 and 4.2 THz at the site, and 2.8 and 3.8 THz across the saddle)", "r²SCAN+rVV10": "6.3e0, 1.3e3, 5.3e5, 1.5e7", "PBEsol": "5.4e0, 1.1e3, 4.8e5, 1.4e7", "RPBE": "3.9e2, 3.4e4, 5.5e6, 9.3e7", "fastest_over_slowest": "72, 31, 11, 6.7"}, "descending by exchange": {"prefactor": "1.8e12, 1.8e12, 1.8e12, 1.8e12 (assumed to be that for hopping on the terrace, so these rates may be tenfold off or more)", "note": "The barrier is under 3 kT from 25 °C in PBEsol and RPBE, and from 100 °C in r²SCAN+rVV10. The motion is then no longer by separate hops, and the rate is only a scale.", "r²SCAN+rVV10": "7.7e10, 1.4e11, 3.0e11, 4.4e11", "PBEsol": "1.2e11, 2.1e11, 3.9e11, 5.5e11", "RPBE": "3.5e11, 4.9e11, 7.1e11, 8.7e11", "fastest_over_slowest": "4.6, 3.4, 2.4, 2"}}, "sites_and_saddles_in_r²SCAN+rVV10": {"terrace site": {"nearest_neighbours_A": "1 Ag at 2.68, 2 Ag at 2.69", "distance_beyond_the_edge's_row_A": -3.29, "height_over_the_edge's_row_A": 2.11, "most_displaced_atom_of_the_slab": "Ag, by 0.11 Å", "adatom's_Bader_charge_e": 0.04, "adatom's_Hirshfeld_moment_muB": 0.0, "change_in_the_work_function_eV": 0.16, "atoms_around_the_adatom_A": "Sb 0.00 0.00 0.00; Ag 0.00 -1.36 -2.31; Ag 1.54 1.24 -1.84; Ag -1.54 1.23 -1.84; Ag 2.87 -1.25 -2.24; Ag -2.88 -1.25 -2.24; Ag 0.00 3.58 -1.49"}, "saddle on the terrace": {"energy_over_the_terrace_site_eV": 0.038, "nearest_neighbours_A": "2 Ag at 2.66, 1 Ag at 2.80", "distance_beyond_the_edge's_row_A": -3.89, "height_over_the_edge's_row_A": 2.11, "most_displaced_atom_of_the_slab": "Ag, by 0.19 Å", "adatom's_Bader_charge_e": 0.03, "adatom's_Hirshfeld_moment_muB": 0.0, "change_in_the_work_function_eV": 0.16, "adatom's_rough_share_of_the_motion_along_the_path": 0.67, "atoms_around_the_adatom_A": "Sb 0.00 0.00 0.00; Ag -1.20 -0.77 -2.24; Ag 0.41 1.95 -1.77; Ag 1.77 -0.66 -2.07; Ag -2.46 1.72 -1.64; Ag 0.33 -3.12 -2.58; Ag 3.25 1.80 -1.72"}, "saddle of the descent by a hop": {"energy_over_the_terrace_site_eV": 0.677, "nearest_neighbours_A": "2 Ag at 2.61", "distance_beyond_the_edge's_row_A": 1.05, "height_over_the_edge's_row_A": 1.81, "most_displaced_atom_of_the_slab": "Ag, by 0.14 Å", "adatom's_Bader_charge_e": 0.04, "adatom's_Hirshfeld_moment_muB": 0.59, "cell's_moment_muB": 0.58, "change_in_the_work_function_eV": 0.27, "adatom's_rough_share_of_the_motion_along_the_path": 0.94, "atoms_around_the_adatom_A": "Sb 0.00 0.00 0.00; Ag -1.58 -0.70 -1.95; Ag 1.58 -0.70 -1.95; Ag 0.00 -3.10 -2.27; Ag 0.00 0.64 -3.95; Ag 4.36 -0.72 -1.96; Ag -4.36 -0.72 -1.96; Ag -2.90 -3.16 -2.32; Ag 2.90 -3.16 -2.33"}, "saddle of the descent by exchange": {"energy_over_the_terrace_site_eV": 0.081, "nearest_neighbours_A": "2 Ag at 2.66, 1 Ag at 2.84", "distance_beyond_the_edge's_row_A": -2.08, "height_over_the_edge's_row_A": 2.1, "most_displaced_atom_of_the_slab": "Ag, by 0.18 Å", "adatom's_Bader_charge_e": 0.02, "adatom's_Hirshfeld_moment_muB": 0.0, "change_in_the_work_function_eV": 0.18, "adatom's_rough_share_of_the_motion_along_the_path": 0.81, "atoms_around_the_adatom_A": "Sb 0.00 0.00 0.00; Ag -1.61 -0.03 -2.11; Ag 1.61 -0.03 -2.11; Ag 0.00 2.33 -1.63; Ag 0.00 -2.39 -2.36; Ag 2.91 2.43 -1.69; Ag -2.91 2.43 -1.69"}, "site at the step's foot": {"nearest_neighbours_A": "2 Ag at 2.82, 3 Ag at 2.83", "distance_beyond_the_edge's_row_A": 2.47, "height_over_the_edge's_row_A": 0.02, "most_displaced_atom_of_the_slab": "Ag, by 0.16 Å", "adatom's_Bader_charge_e": -0.03, "adatom's_Hirshfeld_moment_muB": 0.0, "change_in_the_work_function_eV": 0.11, "atoms_around_the_adatom_A": "Sb 0.00 0.00 0.00; Ag 1.47 -2.37 -0.41; Ag -1.47 -2.37 -0.41; Ag -1.47 1.37 -2.00; Ag 1.47 1.37 -2.00; Ag 0.00 -1.11 -2.61; Ag -2.90 -1.05 -2.48; Ag 2.90 -1.05 -2.48; Ag 0.00 3.82 -1.63"}, "saddle along the step's foot": {"energy_over_the_terrace_site_eV": -0.218, "nearest_neighbours_A": "1 Ag at 2.64, 1 Ag at 2.65, 2 Ag at 2.99", "distance_beyond_the_edge's_row_A": 2.41, "height_over_the_edge's_row_A": 0.02, "most_displaced_atom_of_the_slab": "Ag, by 0.27 Å", "adatom's_Bader_charge_e": -0.01, "adatom's_Hirshfeld_moment_muB": 0.0, "change_in_the_work_function_eV": 0.1, "adatom's_rough_share_of_the_motion_along_the_path": 0.9, "atoms_around_the_adatom_A": "Sb 0.00 0.00 0.00; Ag 0.00 -2.62 -0.33; Ag 0.00 1.55 -2.15; Ag 1.44 -1.00 -2.43; Ag -1.44 -1.00 -2.43; Ag 2.86 -2.36 -0.41; Ag -2.86 -2.36 -0.41; Ag 2.88 1.42 -2.02; Ag -2.88 1.42 -2.02"}}, "clean_surface": {"work_function_eV": {"r²SCAN+rVV10": 4.37, "PBEsol": 4.46, "RPBE": 4.12}}, "free_atom": {"moment_muB": {"r²SCAN+rVV10": 3.0, "PBEsol": 3.0, "RPBE": 3.0}}, "run_times": ["r²SCAN+rVV10 relaxation of a bulk metal in the DFT code (1 atoms): 8 s on 8 vCPUs (AMD EPYC).", "r²SCAN+rVV10 relaxation of a clean slab (96 atoms): 615 s on 16 vCPUs (AMD EPYC).", "search for sites and paths on the learned potential PET-MAD-S v1.6.0 (97 atoms): 329 s on 8 vCPUs (Intel Xeon).", "r²SCAN+rVV10 single points that steer the search in the DFT code, 4 runs (97 atoms): 14 to 33 s each on one H100.", "search for sites and paths on the learned potential PET-MAD-S v1.6.0, corrected to the DFT points so far, 4 runs (97 atoms): 316 to 551 s each on 8 vCPUs (AMD EPYC, Intel Xeon).", "r²SCAN+rVV10 points that settle a minimum, and its search for lower states, in the DFT code, 4 runs (97 atoms): 45 to 51 s each on one H100.", "r²SCAN+rVV10 points that settle a saddle, and its search for lower states, in the DFT code, 4 runs (97 atoms): 49 to 118 s each on one H100.", "r²SCAN+rVV10 single point of a clean slab, with the search for lower states, in the DFT code (96 atoms): 610 s on 16 vCPUs (AMD EPYC).", "r²SCAN+rVV10 states of a free atom in the DFT code (1 atoms): 40 s on 8 vCPUs (AMD EPYC).", "r²SCAN+rVV10 single points for the adatom's vibrations in the DFT code, 5 runs (97 atoms): 27 to 48 s each on one H100.", "PBEsol relaxation of a bulk metal in the DFT code (1 atoms): 8 s on 8 vCPUs (AMD EPYC).", "PBEsol relaxation of a clean slab, 2 runs (96 atoms): 49 to 337 s each on 16 vCPUs (AMD EPYC).", "PBEsol single point of a clean slab, with the search for lower states, in the DFT code (96 atoms): 371 s on 16 vCPUs (AMD EPYC).", "PBEsol states of a free atom in the DFT code (1 atoms): 12 s on 8 vCPUs (AMD EPYC).", "PBEsol points that settle a minimum, and its search for lower states, in the DFT code, 2 runs (97 atoms): 31 to 35 s each on one H100.", "PBEsol points that settle a saddle, and its search for lower states, in the DFT code, 4 runs (97 atoms): 43 to 51 s each on one H100.", "RPBE relaxation of a bulk metal in the DFT code (1 atoms): 8 s on 8 vCPUs (AMD EPYC).", "RPBE relaxation of a clean slab, 2 runs (96 atoms): 40 to 499 s each on 16 vCPUs (AMD EPYC).", "RPBE single point of a clean slab, with the search for lower states, in the DFT code (96 atoms): 484 s on 16 vCPUs (AMD EPYC).", "RPBE states of a free atom in the DFT code (1 atoms): 14 s on 8 vCPUs (AMD EPYC).", "RPBE points that settle a minimum, and its search for lower states, in the DFT code, 2 runs (97 atoms): 36 to 39 s each on one H100.", "RPBE points that settle a saddle, and its search for lower states, in the DFT code, 4 runs (97 atoms): 44 to 56 s each on one H100."]}